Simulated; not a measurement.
{"material": "amorphous SiO₂/largely crystalline HfO₂ with an oxide layer of 75% Ga and 25% W", "family": "dipole layers between amorphous silica and largely crystalline hafnia", "design": {"dopant": "W", "codopant": "Ga", "share": 75}, "added_cations_1e14_per_cm2": {"Ga": 5.44, "W": 1.81}, "method": "Learned potentials made this structure. NEP89 quenched the two films, and PET-MAD relaxed them, and then, with every mass set to 25 u, melted the middle of the stack at 5000 K, held it at 3200 K for 4.5 ps, cooled it to 1400 K in 9 ps and then to 100 K, and relaxed it. r²SCAN at 500 eV (PAW, Γ point, dipole correction) then relaxed it for up to 12 steps, towards 0.12 eV/Å. Atoms tagged 0 stayed where the potentials put them, and those tagged 2 moved as one body. The undoped stacks' and crystalline oxides' values were calculated beforehand in the DFT code, with the same PAW files. A threshold shift is the vacuum step of a blank, which is the same stack with a layer of HfO₂, less this stack's.", "check_against_measurements": "This method missed its check: for six elements, differences between mean shifts were 0.32 V off, where 0.25 was allowed and predicting no change gives 0.44. That supports a large change's direction, and not its size. The other quantities are unchecked. No measured shift was compared for Ga. No measured shift was compared for W.", "limits": "There is no silicon channel, gate metal or fixed charge, and the layer was put at the interface by hand. The potentials have no explicit long-range electrostatics. PET-MAD's energies favour large dipoles more than r²SCAN's do, so it probably exaggerates differences between layers. The slab's free faces can set its gap. The melt's height is fixed by an assumed volume for each oxide, which the added thickness mostly repeats.", "note": "This is one small glass. Its step scatters from glass to glass by 0.6 to 1.2 V, depending on the layer, so only the mean of many is a prediction. A state's shares are as the DFT code divides it among the atoms, and another division would give other shares.", "zero_of_the_shifts": "The blank only adds HfO₂ to HfO₂, which should shift nothing, yet its vacuum step lies 0.26 ± 0.05 V from that of the stack with no layer, for an unknown cause. So the zero of these shifts is unsure by about that much, and those from the blank were mostly more negative than the measured ones.", "threshold_shift_of_all_cells_V": {"mean": 0.185, "standard_error": 0.071, "cells": 127, "mean_from_the_stack_with_no_layer": 0.453}, "r2SCAN": {"vacuum_step_hafnia_less_silica_eV": -1.507, "slab_gap_eV": 2.523, "highest_filled_state_shares": {"O": 0.95, "Si": 0.0, "Hf": 0.04, "Ga": 0.01, "W": 0.0}, "lowest_empty_state_shares": {"O": 0.38, "Si": 0.0, "Hf": 0.03, "Ga": 0.05, "W": 0.54}, "threshold_shift_V": -0.351, "largest_force_left_eV_per_angstrom": 0.1, "dopants": {"Ga": {"effective_coordination_number": 4.03, "oxygen_bond_angstrom": 1.876, "share_of_its_oxygens_on_Si": 0.46, "share_of_its_oxygens_on_Hf": 0.5}, "W": {"effective_coordination_number": 4.48, "oxygen_bond_angstrom": 1.832, "share_of_its_oxygens_on_Si": 0.0, "share_of_its_oxygens_on_Hf": 0.56}}, "Si_O_Si_bridges": 41, "oxygens_on_one_Si": 14, "O_O_bonds": 0}, "structure_from_the_learned_potentials": {"cell_angstrom": [10.5, 10.5, 29.0], "elements": "O O Si O Si O O O O O Si Si O O O O O O O Si O O Si O O O O O Si O O O O Si O Si O Si O O Si O O O Si O O O Si O Si Si Si Si Si O O O O O O O O O Si Si Si Si O Si O Si Hf O O O Hf Hf O O O O O O Hf Hf O O O O O O O O O O O O O O O Hf Hf O O Hf Hf O O Hf Hf O O O Hf O O Hf Hf Hf O Hf O O O O O Hf O O Hf Hf O Hf O O O O Hf Hf O O Hf Hf O Ga O O O O Ga O Ga W O O O Ga O O W O O O O Ga Ga", "tags": "00010011011110000011101100110101000001010110010010111111110011111000000011221221212122212111122122222211211112222122112211212112221121111212111211111111111111111111111", "positions_angstrom": [[3.497, 2.172, 6.223], [4.709, 10.22, 8.55], [0.591, 2.062, 8.585], [7.492, 2.58, 9.252], [2.102, 1.363, 6.233], [1.678, 7.81, 5.125], [0.752, 2.12, 10.23], [1.586, 2.426, 12.909], [9.574, 1.588, 8.241], [8.681, 0.526, 10.453], [6.912, 4.007, 9.684], [9.428, 5.218, 11.25], [5.627, 3.786, 10.628], [1.025, 2.388, 5.567], [9.637, 4.157, 6.316], [4.038, 8.484, 5.777], [7.383, 0.137, 8.192], [5.687, 0.768, 6.383], [4.508, 8.205, 10.807], [4.763, 4.865, 11.482], [10.317, 5.903, 10.075], [10.448, 8.305, 8.858], [4.556, 0.963, 9.586], [8.051, 4.726, 10.576], [1.365, 6.654, 7.505], [8.922, 6.267, 7.936], [8.387, 7.683, 10.187], [2.278, 7.735, 9.784], [2.509, 8.99, 5.883], [9.445, 9.204, 12.188], [2.26, 10.498, 5.358], [3.304, 0.55, 10.56], [4.19, 7.248, 8.153], [8.236, 1.189, 9.06], [9.948, 6.637, 5.59], [6.011, 10.142, 7.524], [7.526, 5.428, 5.896], [3.829, 7.198, 9.759], [5.747, 3.474, 6.297], [0.254, 10.154, 15.504], [4.978, 2.168, 6.837], [7.162, 8.259, 12.42], [10.174, 3.915, 11.878], [4.911, 2.234, 8.48], [9.001, 5.64, 6.444], [9.711, 6.542, 18.877], [5.216, 6.1, 6.258], [1.629, 1.094, 7.781], [0.43, 2.503, 11.761], [0.963, 3.523, 7.944], [3.746, 8.287, 16.947], [9.504, 7.038, 9.211], [5.762, 0.612, 12.28], [2.57, 7.984, 14.107], [8.544, 7.85, 11.809], [3.935, 5.695, 10.342], [3.787, 4.061, 12.51], [1.37, 7.143, 14.843], [6.573, 4.87, 8.35], [2.074, 9.091, 7.435], [7.406, 0.585, 12.72], [5.771, 0.99, 10.715], [10.015, 1.262, 12.554], [5.29, 1.686, 13.441], [8.859, 0.186, 11.993], [6.244, 4.941, 6.743], [4.938, 7.596, 6.785], [1.471, 7.997, 8.431], [6.199, 8.6, 7.057], [1.042, 6.544, 5.906], [1.518, 5.007, 5.623], [0.704, 3.779, 6.342], [10.094, 1.294, 19.045], [4.718, 5.83, 20.232], [6.396, 6.629, 22.06], [9.896, 4.106, 21.87], [7.083, 3.063, 20.034], [8.146, 5.514, 22.352], [8.142, 9.393, 23.806], [4.005, 8.061, 19.642], [6.396, 4.105, 21.868], [8.142, 4.772, 20.242], [2.896, 6.628, 22.062], [0.722, 4.927, 17.39], [4.646, 5.515, 22.352], [1.144, 0.266, 22.338], [8.149, 6.954, 23.872], [6.566, 2.948, 18.005], [9.895, 1.386, 22.052], [8.743, 0.971, 17.276], [8.538, 8.196, 16.647], [8.486, 5.136, 16.087], [1.394, 7.964, 19.785], [4.643, 9.394, 23.81], [4.646, 6.953, 23.875], [1.028, 2.866, 19.428], [6.393, 9.357, 21.856], [4.644, 4.14, 23.821], [9.896, 6.631, 22.05], [4.644, 1.698, 23.867], [9.896, 9.36, 21.854], [6.397, 8.104, 23.443], [2.696, 9.543, 19.739], [3.994, 0.573, 20.111], [2.896, 9.355, 21.856], [5.622, 7.41, 13.308], [10.062, 4.733, 19.459], [3.375, 8.729, 15.398], [2.308, 4.161, 15.469], [1.145, 5.514, 22.351], [9.896, 8.102, 23.437], [1.146, 4.14, 23.823], [1.145, 1.698, 23.869], [1.246, 5.43, 20.329], [2.896, 8.103, 23.443], [2.895, 1.381, 22.051], [3.762, 2.101, 17.785], [3.318, 3.028, 14.061], [9.896, 2.847, 23.45], [6.395, 2.847, 23.448], [5.807, 5.743, 12.312], [1.855, 3.286, 17.459], [8.144, 4.14, 23.824], [8.284, 1.417, 20.155], [2.894, 4.104, 21.867], [3.05, 4.278, 18.738], [4.691, 3.394, 15.577], [4.644, 0.265, 22.336], [1.141, 6.953, 23.872], [6.395, 1.381, 22.054], [8.695, 3.282, 16.411], [2.876, 6.292, 19.483], [8.145, 1.698, 23.871], [3.289, 2.559, 20.093], [1.074, 1.363, 17.465], [5.491, 0.675, 16.167], [1.059, 0.281, 20.213], [1.144, 9.393, 23.809], [9.754, 8.222, 19.774], [8.145, 0.268, 22.337], [6.353, 7.04, 15.023], [3.654, 7.008, 13.467], [5.997, 7.358, 19.273], [2.895, 2.847, 23.446], [7.08, 2.563, 15.511], [3.444, 9.491, 11.645], [5.104, 2.949, 20.163], [6.615, 6.108, 17.98], [5.007, 9.763, 12.741], [2.376, 1.28, 15.03], [0.6, 1.452, 14.347], [5.238, 8.316, 17.483], [7.4, 6.557, 16.408], [9.148, 9.865, 16.469], [2.806, 9.547, 17.619], [2.937, 6.846, 17.325], [8.004, 10.284, 15.128], [1.949, 0.121, 16.415], [10.119, 2.635, 15.239], [9.26, 3.174, 18.378], [5.321, 2.321, 16.845], [7.755, 8.159, 19.834], [2.202, 9.118, 12.979], [9.931, 9.675, 18.34], [9.169, 6.42, 12.328], [1.704, 5.891, 16.099], [6.703, 1.028, 14.657]]}, "structure_after_r2SCAN": {"cell_angstrom": [10.5, 10.5, 29.0], "elements": "O O Si O Si O O O O O Si Si O O O O O O O Si O O Si O O O O O Si O O O O Si O Si O Si O O Si O O O Si O O O Si O Si Si Si Si Si O O O O O O O O O Si Si Si Si O Si O Si Hf O O O Hf Hf O O O O O O Hf Hf O O O O O O O O O O O O O O O Hf Hf O O Hf Hf O O Hf Hf O O O Hf O O Hf Hf Hf O Hf O O O O O Hf O O Hf Hf O Hf O O O O Hf Hf O O Hf Hf O Ga O O O O Ga O Ga W O O O Ga O O W O O O O Ga Ga", "tags": "00010011011110000011101100110101000001010110010010111111110011111000000011221221212122212111122122222211211112222122112211212112221121111212111211111111111111111111111", "positions_angstrom": [[3.497, 2.172, 6.223], [4.709, 10.22, 8.55], [0.591, 2.062, 8.585], [7.51, 2.59, 9.282], [2.102, 1.363, 6.233], [1.678, 7.81, 5.125], [0.74, 2.166, 10.213], [1.608, 2.582, 12.818], [9.574, 1.588, 8.241], [8.7, 0.509, 10.432], [6.926, 4.022, 9.685], [9.39, 5.293, 11.26], [5.642, 3.836, 10.632], [1.025, 2.388, 5.567], [9.637, 4.157, 6.316], [4.038, 8.484, 5.777], [7.383, 0.137, 8.192], [5.687, 0.768, 6.383], [4.507, 8.283, 10.802], [4.796, 4.975, 11.416], [10.308, 5.951, 10.094], [10.448, 8.305, 8.858], [4.563, 0.99, 9.554], [8.033, 4.793, 10.563], [1.365, 6.654, 7.505], [8.922, 6.267, 7.936], [8.379, 7.734, 10.145], [2.286, 7.785, 9.784], [2.509, 8.99, 5.883], [9.465, 9.266, 12.199], [2.26, 10.498, 5.358], [3.277, 0.651, 10.485], [4.19, 7.248, 8.153], [8.236, 1.189, 9.06], [9.948, 6.637, 5.59], [6.011, 10.142, 7.524], [7.526, 5.428, 5.896], [3.837, 7.268, 9.748], [5.747, 3.474, 6.297], [0.386, 10.507, 15.374], [4.978, 2.168, 6.837], [7.13, 8.47, 12.236], [10.128, 3.987, 11.867], [4.911, 2.234, 8.48], [9.001, 5.64, 6.444], [9.937, 7.03, 18.667], [5.216, 6.1, 6.258], [1.629, 1.094, 7.781], [0.414, 2.596, 11.72], [0.963, 3.523, 7.944], [3.848, 8.69, 16.756], [9.495, 7.056, 9.201], [5.778, 0.719, 12.253], [2.549, 8.293, 14.005], [8.53, 7.954, 11.758], [3.958, 5.76, 10.273], [3.757, 4.231, 12.397], [1.328, 7.51, 14.752], [6.573, 4.87, 8.35], [2.074, 9.091, 7.435], [7.422, 0.708, 12.671], [5.771, 1.019, 10.676], [10.01, 1.365, 12.522], [5.329, 1.852, 13.357], [8.878, 0.251, 11.986], [6.244, 4.941, 6.743], [4.938, 7.596, 6.785], [1.471, 7.997, 8.431], [6.199, 8.6, 7.057], [1.042, 6.544, 5.906], [1.518, 5.007, 5.623], [0.704, 3.779, 6.342], [10.233, 1.758, 18.884], [4.902, 6.346, 20.018], [6.589, 7.214, 21.846], [10.089, 4.691, 21.656], [7.268, 3.58, 19.839], [8.339, 6.098, 22.138], [8.335, 9.978, 23.592], [4.196, 8.58, 19.419], [6.589, 4.689, 21.654], [8.326, 5.284, 20.033], [3.089, 7.213, 21.848], [0.787, 5.293, 17.222], [4.838, 6.099, 22.138], [1.337, 0.851, 22.124], [8.342, 7.539, 23.658], [6.728, 3.383, 17.811], [10.088, 1.97, 21.838], [8.87, 1.373, 17.15], [8.68, 8.568, 16.511], [8.606, 5.498, 15.866], [1.589, 8.489, 19.64], [4.836, 9.979, 23.596], [4.839, 7.538, 23.661], [1.155, 3.358, 19.245], [6.586, 9.942, 21.643], [4.837, 4.725, 23.607], [10.089, 7.216, 21.836], [4.836, 2.283, 23.653], [10.089, 9.945, 21.641], [6.589, 8.688, 23.229], [2.901, 10.063, 19.563], [4.211, 1.093, 19.938], [3.089, 9.939, 21.642], [5.599, 7.632, 13.149], [10.243, 5.204, 19.244], [3.348, 9.125, 15.241], [2.394, 4.529, 15.338], [1.337, 6.099, 22.137], [10.089, 8.686, 23.223], [1.339, 4.725, 23.609], [1.338, 2.282, 23.655], [1.413, 5.948, 20.123], [3.089, 8.688, 23.229], [3.088, 1.966, 21.837], [3.899, 2.56, 17.666], [3.353, 3.285, 13.994], [10.088, 3.432, 23.236], [6.588, 3.432, 23.234], [5.798, 5.908, 12.234], [1.994, 3.7, 17.306], [8.337, 4.725, 23.611], [8.432, 1.887, 19.997], [3.087, 4.689, 21.653], [3.184, 4.769, 18.542], [4.796, 3.743, 15.394], [4.837, 0.85, 22.122], [1.334, 7.538, 23.658], [6.588, 1.966, 21.84], [8.79, 3.647, 16.244], [3.043, 6.801, 19.299], [8.338, 2.283, 23.657], [3.48, 3.096, 19.904], [1.216, 1.777, 17.318], [5.6, 1.048, 16.113], [1.266, 0.821, 20.013], [1.337, 9.978, 23.595], [9.936, 8.659, 19.637], [8.338, 0.852, 22.123], [6.434, 7.375, 14.841], [3.632, 7.257, 13.461], [6.171, 7.822, 19.039], [3.088, 3.432, 23.232], [7.17, 2.912, 15.343], [3.438, 9.626, 11.555], [5.284, 3.502, 19.979], [6.801, 6.528, 17.803], [4.979, 9.893, 12.707], [2.487, 1.613, 14.932], [0.66, 1.701, 14.278], [5.364, 8.683, 17.212], [7.535, 6.929, 16.194], [9.278, 10.238, 16.368], [2.992, 9.979, 17.468], [3.015, 7.276, 17.16], [8.115, 10.658, 15.047], [2.058, 0.483, 16.298], [10.212, 2.965, 15.094], [9.366, 3.611, 18.224], [5.45, 2.727, 16.699], [7.935, 8.612, 19.634], [2.159, 9.352, 12.834], [10.094, 10.103, 18.188], [9.102, 6.514, 12.316], [1.748, 6.263, 15.96], [6.779, 1.338, 14.562]]}, "run_times": ["melt and quench of 2 cells with the learned potential PET-MAD, 64 runs (167 atoms): 2,090 to 6,713 s each on 4 vCPUs (AMD EPYC, Intel Xeon).", "r²SCAN relaxation, 127 runs (167 atoms): 114 to 1,337 s each on 16 vCPUs (AMD EPYC, Intel Xeon).", "HSE06 single point, 4 runs (167 atoms): 432 to 1,443 s each on 16 vCPUs (AMD EPYC, Intel Xeon)."]}